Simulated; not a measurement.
{"formula": "GeN2", "space_group": "Pa-3", "property": "point defect", "of": {"defect": "interstitial H"}, "method": {"name": "HSE06 supercell at one k-point, with the atoms held where r²SCAN left them after a search in PBEsol, and corrected for its size", "program": "VASP 6.6.1, with our DFT code for the band gap and the permittivities, and pydefect 0.10.1 for the correction"}, "notes": ["Charges from +1 to −1 were calculated, in a supercell of 108 atoms whose images lie 10.5 Å apart. There, at one mean-value k-point, away from Γ, VASP relaxed ten defect structures with PBEsol, and then, with r²SCAN, the best at each charge that the defect held. A relaxation stops, often at its first step in the second functional, once it is predicted to gain under 4 meV more in the first or 8 meV in the second, and that gain is counted. One that runs out of steps may have up to 50 meV left. The size correction (after Kumagai and Oba) uses a static permittivity of 14.8.", "Only the nearest neighbours are listed, so longer bonds may be left out.", "The remaining notes are on the crystal's structure and ground state.", "The gap in r²SCAN is typically 20 to 30% too narrow, by our tests."], "caution": "Some of these results are doubtful; see the notes after them.", "values": {"host_band_gap_eV": 3.86, "stable_charges": [1, -1], "transition_levels": [{"charges": "+1/-1", "above_valence_band_eV": 1.48, "below_conduction_band_eV": 2.38}]}, "structure": {"cell": {"a": 4.678}, "sites": [["Ge", "4a", 0, 0, 0], ["N", "8c", 0.4103, 0.4103, 0.4103]], "relaxed_in": "r²SCAN", "starting_structure": "a calculated one from the Open Quantum Materials Database"}, "ground_state": {"method": "r²SCAN", "program": "our DFT code", "energy_above_hull_meV_per_atom": 325, "magnetic_order": "none"}, "notes_on_the_results": {"notes": ["VASP then ran HSE06 on four of the defect's structures and on the perfect cell, with the atoms held. Those are the states that were stable in r²SCAN or might become so, and the hybrid hasn't tested any other charge. The valence-band top is the perfect cell's highest level, moved by r²SCAN's step from its k-point to the true top, and the gap of 3.9 eV is HSE06's by our DFT code.", "As the Fermi level rises through the gap, the defect's charge goes from +1 to −1. (+1/−1) lies 1.48 eV above the valence-band top and 2.38 eV below the conduction-band bottom. It takes more than one electron at once (negative U), and there the charge 0 lies 0.54 eV higher.", "Counting from the valence-band top, the study from r²SCAN's energies, in the same gap, has (+1/−1) at 1.44 eV.", "At a charge of +1, it has 1 N at 1.04 Å. At a charge of −1, it has 1 N at 1.01 Å.", "HSE06 often makes so wide a gap too narrow, by a few tenths of an eV or, in the widest, by over 2 eV, so levels may lie further from one edge or both than is given, and one just inside the true gap may be missed."], "on_the_method": {"known_error": "This sort of defect wasn't checked systematically, but donors' levels deeper than 0.1 eV were 0.3 eV from measured ones on average, and anion vacancies' 0.5 eV."}}, "run_times": {"this_property": ["Our DFT code, r²SCAN single point (12 atoms, 5×5×5 k-mesh): 8 s on 4 vCPUs (Intel Xeon).", "Our DFT code, HSE06 single point with band energies, 2 runs (12 atoms, 5×5×5 k-mesh): 10 s (bands at 1 k-point) and 20 s (bands at 2 k-points) on 16 vCPUs (Intel Xeon).", "Our DFT code, r²SCAN single point with band energies (12 atoms, 250 k-points, bands at 4 k-points): 6 s on 4 vCPUs (Intel Xeon 6975P-C).", "Our DFT code, r²SCAN DFPT Γ-point phonons, permittivity and Born charges with their ground state (12 atoms, 5×5×5 k-mesh, further k-points of its own for the field's response): 16 s on 16 vCPUs (AMD EPYC).", "pydefect, finite-size charge corrections, 22 runs: 2 to 4 s each on 4 vCPUs, summing to 57 s.", "Its runs, timed or not, include those on the perfect crystal, and the semilocal search for the defect's structures."]}}